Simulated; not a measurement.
{"formula": "CuCo2(AsO4)2", "space_group": "P-1", "property": "electronic permittivity and Born charges", "method": {"name": "HSE06 perturbation theory, with the ions held, on the structure from r²SCAN+U (U = 2.3 eV on Co), in its magnetic order", "program": "dft", "known_error": "In our tests of HSE06 on 15 magnetic insulators, beside four in which it gave no value or didn't finish, the electronic permittivity was typically 6% from the measured one, and no crystal's mean error was much over 10%, except in two compounds of Eu, whose values were 20 and 51% too high."}, "notes": ["The indices and the reflectance, at normal incidence, hold well below the gap and above the vibrations, and the polarisability is by Clausius and Mossotti's relation. A single permittivity is a mean over directions, and the single index and the reflectance follow from the mean electronic permittivity. The principal indices are listed lowest first, and the birefringence is their spread.", "Tensors have x along a and y in the plane of a and b, and a Born tensor is that of the atom at its site's listed position, with a row for each direction of the field. An element's sites are numbered in the structure's order.", "The structure's stability wasn't tested in HSE06.", "The remaining notes are on the crystal's structure and ground state.", "r²SCAN+U can choose the wrong magnetic order, or give one to a crystal that really has none."], "caution": "Some of these results are doubtful; see the notes after them.", "structure": {"cell": {"a": 5.038, "b": 5.325, "c": 6.673, "alpha": 70.48, "beta": 86.47, "gamma": 68.42}, "sites": [["Cu", "1a", 0, 0, 0], ["Co", "2i", 0.2774, 0.2358, 0.3226], ["As", "2i", 0.3655, 0.3575, 0.7837], ["O", "2i", 0.1402, 0.6907, 0.6595], ["O", "2i", 0.2336, 0.2054, 0.0147], ["O", "2i", 0.3108, 0.6323, 0.1629], ["O", "2i", 0.405, 0.1521, 0.6281]], "relaxed_in": "r²SCAN+U (U = 2.3 eV on Co)", "starting_structure": "a calculated one from the Open Quantum Materials Database"}, "values": {"electronic_permittivity": 3.46, "refractive_index": 1.86, "principal_refractive_indices": [1.801, 1.857, 1.916], "birefringence": 0.115, "reflectance_below_the_gap": 0.09, "electronic_polarisability_Å3_per_formula_unit": 16.8, "electronic_permittivity_tensor": [[3.58, -0.06, 0.13], [-0.06, 3.47, -0.08], [0.13, -0.08, 3.31]], "born_charges_e": [{"site": "Cu", "mean": 2.0, "tensor": [[2.54, -0.1, 0.51], [0.06, 2.12, -0.31], [0.14, -0.62, 1.33]]}, {"site": "Co", "mean": 2.34, "tensor": [[2.23, 0.04, 0.04], [-0.26, 2.34, 0.03], [0.24, 0.09, 2.45]]}, {"site": "As", "mean": 3.6, "tensor": [[3.76, -0.22, -0.1], [-0.02, 3.57, -0.01], [0.01, 0.22, 3.48]]}, {"site": "O1", "mean": -1.65, "tensor": [[-1.94, 0.44, -0.1], [0.49, -1.75, 0.23], [-0.12, 0.15, -1.26]]}, {"site": "O2", "mean": -1.72, "tensor": [[-1.81, -0.3, 0.37], [-0.28, -1.41, 0], [0.32, 0.12, -1.95]]}, {"site": "O3", "mean": -1.74, "tensor": [[-2.32, -0.02, -0.28], [-0.06, -1.62, 0.33], [-0.3, 0.33, -1.28]]}, {"site": "O4", "mean": -1.83, "tensor": [[-1.2, 0.11, -0.18], [0.1, -2.19, -0.43], [-0.24, -0.6, -2.11]]}]}, "ground_state": {"method": "r²SCAN+U", "program": "dft", "energy_above_hull_meV_per_atom": 0, "magnetic_order": "antiferromagnetic"}, "notes_on_the_results": {"notes": ["Where the gap without exact exchange is narrow or closed, as it is here, HSE06's electronic permittivity can be far off.", "The remaining notes are on the crystal's structure and ground state.", "The crystal has moments on Cu, which has no U, and in our tests on such compounds the gap in r²SCAN+U was typically a third of HSE06's."]}, "run_times": {"this_property": ["HSE06 single point (26 atoms, 16 k-points, spin-polarised): 10 min on 16 vCPUs (AMD EPYC).", "HSE06 DFPT permittivity and Born charges with their ground state (26 atoms, 16 k-points, further k-points of its own for the field's response, spin-polarised): 7.0 min on 32 vCPUs (AMD EPYC).", "Together these used 6.5 vCPU-hours."]}}